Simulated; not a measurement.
{"formula": "AgBiS2", "space_group": "R-3m", "property": "point defect", "of": {"defect": "interstitial S"}, "method": {"name": "r²SCAN supercell at one k-point, searched from several starting structures in PBEsol, corrected for its size, and set against HSE06's band edges", "program": "VASP 6.6.1, with our DFT code for the band edges and the permittivity, and pydefect 0.10.1 for the correction"}, "notes": ["Charges from +2 to −2 were calculated, in a supercell of 48 atoms whose images lie 10.5 Å apart. There, at one mean-value k-point, away from Γ, VASP relaxed 16 defect structures with PBEsol, and then, with r²SCAN, the best at each charge that the defect held. A relaxation stops, often at its first step in the second functional, once it is predicted to gain under 4 meV more in the first or 8 meV in the second, and that gain is counted. One that runs out of steps may have up to 50 meV left. The size correction (after Kumagai and Oba) uses a static permittivity of 34 to 116 by axis.", "The remaining notes are on the crystal's structure and ground state.", "A measured crystal that otherwise matches it is reported with a distortion to a lower symmetry, which the calculated one lacks.", "A real form can lie above another if it is made at high pressure or temperature. DFT can also misrank two forms, as r²SCAN puts rutile above anatase, and hcp Co above bcc.", "r²SCAN puts Cu's and Ag's filled d levels too high, so such a compound's gap is typically 0.6 to 1.1 eV too narrow, and can close.", "With spin–orbit coupling a gap in r²SCAN is usually too narrow, so it needn't be nearer the real one than the gap without."], "caution": "Some of these results are doubtful; see the notes after them.", "values": {"host_band_gap_eV": 1.11, "stable_charges": [0], "transition_levels": [], "formation_energy_with_fermi_level_at_valence_band_top_eV": {"+2": 1.38, "+1": 1.2, "0": 1.03, "-2": 3.35}, "formation_energy_with_fermi_level_in_mid_gap_eV": 1.03, "growth_for_these_energies": {"favours_the_defect": "most", "chemical_potentials_from_elements_at_0_K_eV": {"S": -0.04}, "in_equilibrium_with": ["the phases into which the crystal would decompose, in its place", "solid Ag₂S from the Materials Project", "solid AgS₂ (structure by analogy)"]}, "opposite_growth": {"chemical_potentials_from_elements_at_0_K_eV": {"S": -0.38}, "in_equilibrium_with": ["the phases into which the crystal would decompose, in its place", "elemental Ag", "solid Ag₂S from the Materials Project"], "adds_to_formation_energy_eV": 0.34}}, "structure": {"cell": {"a": 4.027, "c": 19.014}, "sites": [["Ag", "3a", 0, 0, 0], ["Bi", "3b", 0, 0, 0.5], ["S", "6c", 0, 0, 0.2524]], "relaxed_in": "r²SCAN", "starting_structure": "a measured one from the Crystallography Open Database"}, "ground_state": {"method": "r²SCAN", "program": "our DFT code", "energy_above_hull_meV_per_atom": 10, "magnetic_order": "none"}, "notes_on_the_results": {"notes": ["Aligned by the mean electrostatic potential, HSE06's valence-band top lies 0.33 eV below r²SCAN's, and its conduction-band bottom level with r²SCAN's, whose gap is 0.77 eV with the supercell's settings. These values leave out spin–orbit coupling, which narrows the ground state's gap by 0.42 eV. Unless it is said below, a deep level stays put while those edges move, so its depth changes by that edge's shift.", "The defect is neutral at every Fermi level, with no level in the gap. No positive state was found to be stable in the gap (though the crossing (+1/0) lies only 0.16 eV inside the valence band). No negative state was found to be stable in the gap (though the crossing (0/−2) lies only 0.05 eV inside the conduction band).", "At a charge of 0, it has 1 S at 2.02 Å, and one S atom has moved 0.9 Å away from it.", "At a charge of −2 it or the atoms near it can rearrange, but the best such structure that was found misses being stable by 0.10 eV where it comes nearest: it has 1 Ag at 2.38 Å, 3 Bi at 2.68 to 2.72 Å and 1 S at 2.88 Å, and one Ag atom has moved 0.9 Å away from it.", "These energies put the crystal 8 meV per atom above its competing phases of other formulas, which is within the functional's error, so it is taken as level with them, which narrows the chemical potentials' range or fixes them. From its element at 0 K, whatever else that would form, it costs 0.04 eV less.", "At a charge of −2 at least one starting structure didn't settle, or rearranged the whole cell, and is left out. Not every starting structure settled in the search for a distortion that traps a hole at a charge of −2, so a lower state at a charge of −1 may have been missed.", "At a charge of +2 and +1, where it isn't stable, the last carriers may be the band's own, which only so small a cell holds near the defect. Only its likeliest places were calculated, so a lower one may have been missed. Only the nearest neighbours are listed, so longer bonds may be left out.", "The remaining notes are on the crystal's structure and ground state.", "The crystal's relaxation began in space group P-3m1 with 12 atoms in the primitive cell, and ended within 0.03 Å of the higher symmetry of space group R-3m.", "The crystal lies 10 meV per atom above another structure of this formula, one from our own calculations in space group P3_121."], "on_the_method": {"known_error": "This sort of defect wasn't checked systematically, but donors' levels deeper than 0.1 eV were 0.4 eV from measured ones on average, and anion vacancies' 0.6 eV; formation energies were 0.5 eV off for Schottky and Frenkel pairs, nearly all in halides, and a like calculation of neutral oxygen vacancies was 0.8 eV off."}}, "run_times": {"this_property": ["Our DFT code, r²SCAN single point (4 atoms, 108 k-points): 5 s on 4 vCPUs (AMD EPYC).", "Our DFT code, HSE06 single point with band energies (4 atoms, 196 k-points, bands at 6 k-points): 70 s on 16 vCPUs (AMD EPYC).", "Our DFT code, HSE06 single point (4 atoms, 196 k-points): 15 s on 16 vCPUs (AMD EPYC).", "Our DFT code, r²SCAN single point with band energies (4 atoms, 196 k-points, bands at 4 k-points): 6 s on 4 vCPUs (AMD EPYC).", "Our DFT code, r²SCAN DFPT Γ-point phonons, permittivity and Born charges with their ground state (4 atoms, 196 k-points, 784-point k-mesh for the density and further k-points of its own for the field's response): 71 s on 4 vCPUs (AMD EPYC).", "Our DFT code, r²SCAN DFPT Γ-point phonons with their ground state (4 atoms, 864 k-points): 16 s on 16 vCPUs (AMD EPYC).", "pydefect, finite-size charge corrections, 14 runs: 2 s each on 4 vCPUs, summing to 28 s.", "Its runs, timed or not, include those on the perfect crystal, and any on an element, but not those behind its hull of competing phases."]}}